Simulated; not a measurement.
{"formula": "Ra2Ca2Sb2O", "space_group": "I4/mmm", "property": "spin–orbit splittings at the band edges", "method": {"name": "r²SCAN with spin–orbit coupling", "program": "dft", "known_error": "In our tests on 11 semiconductors with no atom heavier than tellurium, r²SCAN's split-off energies were typically 5% under the measured ones (in Carrier and Wei, arXiv:cond-mat/0403409), while its gaps are usually too narrow, and its spin splittings have had only one test against measurement (Sakano et al., arXiv:1205.3005)."}, "notes": ["The bands, and so the gap, were made self-consistent with spin–orbit coupling, with no atom moved.", "The crystal has an inversion, which with time reversal keeps every level twofold, so no band's spins are split.", "Coordinates of k are in the reciprocal axes of the conventional cell.", "The remaining notes are on the crystal's structure and ground state.", "Nearly all the compounds of Ra from which the hull is built are copies of like elements' compounds, so a missing competing phase is likelier than usual.", "Without spin–orbit coupling, a narrow gap in r²SCAN+rVV10 of a compound of Sb, Te, Hg or Tl can be too wide as well as too narrow.", "With spin–orbit coupling a gap in r²SCAN+rVV10 is usually too narrow, so it needn't be nearer the real one than the gap without."], "structure": {"cell": {"a": 4.946, "c": 18.036}, "sites": [["Ra", "4e", 0, 0, 0.1659], ["Ca", "4c", 0, 0.5, 0], ["Sb", "4e", 0, 0, 0.3773], ["O", "2a", 0, 0, 0]], "relaxed_in": "r²SCAN+rVV10", "starting_structure": "a guess, made by putting other elements into another crystal's structure, with its cell estimated from like compounds, by learned potentials and a fit to DFT's volumes"}, "values": {"r²SCAN_gap_without_the_coupling_eV": 0.78, "r²SCAN_gap_with_the_coupling_eV": 0.53, "valence_top_at": "zone-boundary point k = (0, 0, 1)", "conduction_bottom_at": "zone-boundary point k = (0, 0, 1)", "valence_spin_splitting_meV": 0, "valence_spin_splitting_coefficient_α_eV_Å": 0, "conduction_spin_splitting_meV": 0, "conduction_spin_splitting_coefficient_α_eV_Å": 0}, "ground_state": {"method": "r²SCAN+rVV10", "program": "dft", "energy_above_hull_meV_per_atom": 0, "magnetic_order": "none"}, "notes_on_the_results": {"notes": ["Without the coupling, neither edge is a threefold level that lies clear of the other bands, so no split-off energy is given."]}, "run_times": {"this_property": ["r²SCAN single point, 2 runs (7 atoms): 11 s (75 k-points) and 20 s (243 k-points) on 4 vCPUs (Intel Xeon).", "r²SCAN single point with band energies, 2 runs (7 atoms, 100 k-points): 15 s (bands at 3 k-points) and 26 s (bands at 61 k-points) on 4 vCPUs (Intel Xeon).", "r²SCAN+SOC single point with band energies (7 atoms, 64 k-points, with a search for the band edges over many further k-points): 63 s on 16 vCPUs (Intel Xeon).", "Together these used 22 vCPU-minutes."]}}